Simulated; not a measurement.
{"fragment": "C6H6", "formula": "C6H6", "abbreviations": {"C6H6": "benzene, C6H6"}, "face": "Ru(10-15)", "about": "Part of a network of reactions for the thermal atomic layer deposition of Ru on itself. The slab was cut from the crystal at rev-vdW-DF2's lattice (a = 2.711, c = 4.276 Å), and is 7.2 Å thick, with its lowest 50% of atoms held. It has narrow (0001) terraces, between steps of both close-packed sorts. In rev-vdW-DF2's tests of this slab with Cl, CO and an adatom, a finer k-mesh than the energies' moved an energy of adsorption by up to 0.01 eV (0.6%), a wider cell (where the site was the same) by 0.01 eV (0.6%), and more held layers by 0.13 eV (7.0%), where the percentages are of those energies' mean size.", "method": "Plane-wave PAW DFT. rev-vdW-DF2 made the structures and vibrations, from starts that learned potentials proposed, and r²SCAN+rVV10, optB88-vdW and RPBE are single points on those structures. optB88-vdW is close kin to rev-vdW-DF2, so their agreement shows little, and RPBE has no dispersion, so it binds large fragments too weakly. A star marks what is adsorbed. Each fragment is alone in its cell on a clean face, where a film that grows is crowded and rough. Energies are electronic, with no zero-point energy unless they say so. The slab is Ru80, with its lowest 40 atoms held, in a cell of 1.35 nm² by 22.5 Å, with a dipole correction. Its k-mesh is 2×2 shifted for structures and 3×3 for energies, which are extrapolated from a Gaussian smearing of 0.2 eV. Each energy had a search for lower electronic states. rev-vdW-DF2's also tested for a magnet, and the other methods have spin only where it found one. Free molecules and solids were relaxed in rev-vdW-DF2 too, in cells and meshes of their own, and each method has one cutoff for them and the slab. Atoms count as bonded within 1.22 times the sum of their covalent radii plus 0.1 Å, and hollows of different stacking aren't told apart. Wavenumbers are with the slab held still, so by the reduced mass the stretch of a bond to one of its atoms is too low, by up to about half where that atom is much the lighter.", "search": "The learned potential PET-MAD relaxed 112 starts, which were made by docking it at random sites. It then tried 96 changes to the lowest. Another learned potential relaxed 144 more starts. DFT relaxed 5 of the proposed structures.", "known_errors": ["Against 9 binding energies of H, O and small molecules on Ru, Rh and Ir, derived from measurements, the mean absolute error was 0.33 eV (29% of the mean size) in rev-vdW-DF2, 0.49 (43%) in r²SCAN+rVV10, 0.33 (29%) in optB88-vdW and 0.29 (25%) in RPBE. In rev-vdW-DF2, all of them were too strong. RPBE's error is mostly that of NH₃ and two alkanes, which it binds too weakly or not at all. In rev-vdW-DF2, 7 differences between them of over 0.2 eV (0.61 on average) were 25% off, and 100% had the right sign. So rev-vdW-DF2 missed our pass mark (0.2 eV and 25%, with differences under 50% off and 85% right in sign). Trends between faces are barely tested. No measured case had a halogen, a precursor or a large ligand, or was on Mo or a compound.", "A random 75 early fragments were searched again, about three times as hard and from another seed. In rev-vdW-DF2 that found a state over 0.1 eV lower (3% of a mean formation energy) in 6 of them, by at most 0.8 eV. The larger ones among them had had about 50 to 65 starts on PET-MAD, where later ones have 112."], "first_starts_that_became_something_else_on_PET-MAD": {"cyclo[CCHCHCHCHCH]* + H*": 16}, "adsorption_energy_eV": {"reaction": "C6H6(g) → C6H6*", "rev-vdW-DF2": -2.53, "r²SCAN+rVV10": -2.88, "optB88-vdW": -2.37, "RPBE": -0.93, "range": "1.95 eV, 90% of their mean size (0.51 eV without RPBE)", "signs": "agree"}, "formation_energy_eV": {"reaction": "6 CH4(g) → C6H6* + 9 H2(g)", "rev-vdW-DF2": 3.83, "r²SCAN+rVV10": 4.39, "optB88-vdW": 3.91, "RPBE": 6.07, "range": "2.24 eV, 49% of their mean size (0.56 eV without RPBE)", "signs": "agree"}, "desorption": {"about": "Whole, by detailed balance with an ideal gas, assuming that every collision sticks with no barrier, on 15 sites a nm². It may react sooner. The adsorbate's atoms vibrate harmonically on a rigid slab, with imaginary modes and those under 50 cm⁻¹ raised to that, which understates the entropy of what is loosely bound.", "°C": [200, 300, 400], "rev-vdW-DF2_zero_point_change_on_adsorbing_eV": -0.05, "free_energy_of_adsorption_at_10_Pa_eV": {"rev-vdW-DF2": [-1.35, -1.1, -0.85], "r²SCAN+rVV10": [-1.69, -1.44, -1.2], "optB88-vdW": [-1.18, -0.93, -0.68], "RPBE": [0.26, 0.51, 0.75]}, "log10_rate_constant_per_s": {"rev-vdW-DF2": [-10.4, -5.7, -2.5], "r²SCAN+rVV10": [-14.1, -8.8, -5.1], "optB88-vdW": [-8.6, -4.2, -1.2], "RPBE": [6.7, 8.4, 9.5], "range": [20.8, 17.2, 14.6], "range_without_RPBE": [5.5, 4.6, 3.9]}}, "in_rev-vdW-DF2": {"bonded": "C to 1 Ru (×5)", "bonds_to_the_slab_Å": {"C1–Ru(s)": [2.27], "C3–Ru(s)": [2.23], "C5–Ru(s)": [2.2], "C7–Ru(s)": [2.33], "C9–Ru(s)": [2.15]}, "own_bonds_Å": {"C1–C3": 1.47, "C3–C5": 1.43, "C5–C7": 1.45, "C7–C9": 1.43, "C1–C11": 1.43, "C9–C11": 1.44}, "bader_charge_e": -0.32, "bader_charges_e": {"C1": -0.1, "C3": -0.11, "C5": -0.1, "C7": -0.09, "C9": -0.12, "C11": -0.09}, "work_function_eV": {"clean": 4.87, "with_it": 4.37}, "d_band_centre_of_the_bonded_atoms_when_clean_eV": -1.39, "largest_move_of_a_slab_atom_Å": 0.1, "wavenumbers_cm-1": "56 64 93 249 280 330 424 467 548 555 618 731 752 766 828 847 858 883 937 943 974 1089 1100 1116 1288 1329 1367 1372 1417 1427 3024 3032 3048 3058 3070 3093", "poses_and_their_eV_above_it_on_the_structures_mesh": [["C to 1 Ru (×5)", 0.0], ["C to 1 Ru (×6)", 0.03], ["C to 1 Ru (×6)", 0.06]], "structure_Å": "C1 0.00 0.00 1.41; H2 1.07 -0.18 1.53; C3 -0.92 -1.10 1.73; H4 -0.48 -2.05 2.05; C5 -2.29 -0.83 2.03; H6 -2.91 -1.60 2.50; C7 -2.77 0.53 2.01; H8 -3.78 0.73 2.37; C9 -1.84 1.62 1.90; H10 -2.09 2.60 2.31; C11 -0.48 1.34 1.52; H12 0.25 2.16 1.56; Ru(s) -0.18 0.28 -0.83; Ru(s) -2.15 -1.31 -0.11; Ru(s) -2.53 1.43 -0.13"}, "run_times": ["a search for a fragment's poses with the learned potential PET-MAD (92 atoms): 606 s on 16 vCPUs (AMD EPYC).", "relaxations with a learned potential, and not DFT (92 atoms): 26 s on one shared H100.", "rev-vdW-DF2 relaxation of a slab, 6 runs (80 to 92 atoms): 45 to 510 s each on 16 vCPUs (AMD EPYC, Intel Xeon).", "rev-vdW-DF2 single point on a slab, with a search for lower electronic states, 4 runs (80 to 92 atoms): 29 to 756 s each on 16 vCPUs (AMD EPYC, Intel Xeon).", "r²SCAN+rVV10 single point on a slab, with a search for lower electronic states, 2 runs (80 to 92 atoms): 156 to 310 s each on 16 vCPUs (AMD EPYC, Intel Xeon).", "optB88-vdW single point on a slab, with a search for lower electronic states, 2 runs (80 to 92 atoms): 54 to 62 s each on 16 vCPUs (AMD EPYC).", "RPBE single point on a slab, with a search for lower electronic states, 2 runs (80 to 92 atoms): 37 to 65 s each on 16 vCPUs (AMD EPYC, Intel Xeon).", "rev-vdW-DF2 force constants of an adsorbate by finite differences in the DFT code, 2 runs (92 atoms): 924 to 2,281 s each on 16 vCPUs (AMD EPYC, Intel Xeon)."]}